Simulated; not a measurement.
{"material": "amorphous Sr₃₉Ta₃₁Zr₃₀ oxide", "nominal_atomic_percent": {"O": 63.83, "Sr": 14.1, "Ta": 11.21, "Zr": 10.85}, "how_its_cells_were_made": "The learned potential PET-MAD-S 1.6 cooled 6 melts of about 100 atoms (starting temperature 4300 to 4500 K) at 94 to 99 K/ps, with its pressure corrected to DFT's, to 45% of their starting temperature, and then to 300 K in a few ps. VASP, in r²SCAN+rVV10 without spin, then relaxed each glass's atoms and volume at 0 K. Springs kept the hot anions from pairing. So fast a quench leaves more disorder than a real glass has, and the composition may really crystallise or unmix.", "cell": "Number 3 of 6. One cell's values scatter about the glass's.", "atoms_in_the_cell": {"O": 64, "Sr": 14, "Ta": 12, "Zr": 10}, "structure": {"method": "A learned potential's quench, last relaxed in r²SCAN+rVV10 by our DFT code.", "cubic_cell_side_angstrom": 11.498, "positions_angstrom": {"O": [[7.33, 1.46, 4.4], [4.91, 6.9, 9.47], [6.62, 4.2, 10.24], [11.17, 9.39, 7.79], [10.09, 7.7, 10.71], [5.95, 1.89, 10.98], [4.94, 2.95, 3.86], [1.79, 10.85, 8.87], [4.51, 4.73, 6.26], [3.72, 5.28, 11.28], [10.89, 1.78, 0.83], [6.44, 10.88, 10.43], [4.96, 8.79, 3.16], [1.17, 4.11, 0.26], [5.46, 9.39, 8.0], [1.48, 11.43, 0.09], [10.64, 6.09, 6.47], [1.38, 6.69, 11.01], [9.0, 7.92, 7.59], [3.17, 7.32, 1.6], [9.82, 5.14, 9.32], [10.19, 11.02, 10.3], [8.3, 3.58, 2.41], [0.65, 6.23, 2.11], [5.65, 7.96, 0.39], [6.02, 5.16, 3.91], [11.34, 2.08, 9.87], [6.29, 1.95, 2.01], [2.77, 2.02, 10.47], [8.39, 1.19, 0.68], [7.76, 3.66, 5.31], [8.96, 3.27, 10.76], [2.27, 9.72, 2.09], [2.37, 8.03, 8.51], [2.3, 4.96, 8.45], [9.16, 3.05, 7.6], [7.4, 7.43, 2.96], [7.46, 10.41, 2.05], [6.62, 2.69, 8.17], [5.99, 4.57, 1.24], [1.92, 1.87, 1.63], [5.89, 10.58, 5.28], [7.51, 8.53, 9.86], [1.38, 2.23, 7.14], [2.58, 3.31, 4.99], [4.51, 0.56, 8.8], [6.36, 7.62, 5.44], [3.94, 0.91, 6.15], [7.57, 5.56, 8.19], [11.31, 11.1, 2.62], [3.77, 9.62, 10.77], [9.74, 8.36, 4.94], [6.69, 0.23, 7.47], [2.39, 0.51, 3.76], [3.08, 4.7, 2.55], [3.84, 6.53, 4.41], [4.59, 11.2, 1.35], [3.55, 9.58, 6.3], [1.01, 8.15, 5.88], [9.17, 0.36, 6.41], [1.23, 11.26, 6.12], [8.32, 1.1, 9.4], [0.01, 1.96, 4.68], [7.87, 6.21, 11.23]], "Sr": [[7.86, 9.69, 4.34], [1.8, 7.86, 3.66], [10.54, 5.47, 0.22], [4.82, 0.51, 3.75], [4.1, 2.97, 1.14], [8.56, 10.21, 8.4], [0.48, 9.11, 10.38], [3.64, 3.0, 7.76], [8.18, 8.37, 0.85], [11.21, 0.6, 7.81], [8.19, 5.96, 5.84], [0.06, 4.24, 7.72], [9.79, 1.46, 3.04], [4.41, 7.21, 6.9]], "Ta": [[9.75, 1.25, 10.8], [1.5, 11.45, 2.14], [10.65, 7.94, 6.45], [5.77, 7.15, 3.78], [2.2, 5.75, 1.21], [8.21, 3.99, 8.98], [6.89, 3.27, 3.67], [6.34, 1.09, 9.27], [1.63, 1.53, 5.36], [1.1, 2.28, 11.44], [4.9, 10.89, 6.76], [3.96, 4.51, 4.51]], "Zr": [[4.14, 9.11, 1.36], [1.73, 9.56, 7.17], [3.02, 11.45, 10.2], [7.33, 3.21, 0.54], [5.83, 5.86, 11.2], [5.54, 8.86, 9.88], [8.77, 6.99, 9.41], [2.78, 6.37, 9.63], [7.88, 1.77, 6.45], [6.54, 0.16, 0.9]]}}, "density": {"method": "The volume that VASP's r²SCAN+rVV10 gave after the learned potential's quench.", "known_error": "It was 4% from the measured density (root mean square) in 45 oxide glasses and dense films.", "g_per_cm3": 5.83}, "thermal_conductivity": {"method": "Calculated by the harmonic theory of Allen and Feldman, in r²SCAN+rVV10 without spin, by our plane-wave PAW DFT code. That relaxed the cell's atoms again at its volume, to 0.003 eV/Å, and found its force constants by perturbation theory, at 500 eV and Γ. They were interpolated to 4×4×4 wavevectors, with the long-ranged forces of the Born charges. A mode's diffusivity sums its couplings to the others by the heat flux, and we gave that sum's delta function a Gaussian's standard deviation of 0.97 meV, which is four spacings of the lower half of the modes. The modes have Bose–Einstein statistics, and the structure is frozen at every temperature. Anharmonicity, the long free paths of sound waves, any electrons' heat and a film's interfaces are left out.", "known_error": "It usually reads low, and it failed its check on films. For about 55 bulk oxide glasses at room temperature, it gave a median 0.8 of the measured value, and 0.65 to 1.1 for eight in ten. About a quarter of those were measured as diffusivities, which we multiplied by our own heat capacities. For 19 oxide and nitride films the median was 0.8 too, but that range was 0.5 to 1.6, and it predicted the changes between one laboratory's films no better than assuming none. In–Zn and In–Ga–Zn oxides read 0.45 to 0.75, and no oxide of Hf or Zr could be checked. Other temperatures are nearly unchecked, and the cold values can be much lower still, as Si₃N₄'s was at 100 K.", "at_300_k_w_per_m_k": 0.634, "along_x_y_and_z_at_300_k_w_per_m_k": [0.584, 0.722, 0.597], "by_temperature_w_per_m_k": {"100 K": 0.347, "150 K": 0.459, "200 K": 0.538, "250 K": 0.594, "300 K": 0.634, "400 K": 0.684, "500 K": 0.712, "600 K": 0.729}}, "dielectric_response": {"method": "Perturbation theory in r²SCAN+rVV10 by our DFT code, on a shifted 2×2×2 mesh, with the ions' part from the harmonic modes at Γ. One soft mode can dominate that part in a cell.", "known_error": "These weren't themselves checked against measurements. In 356 oxide cells both constants were a median 2% above those of a method in VASP, whose static constant erred by about 25% against measured oxides. That one was 1.6 to 1.8 times too high for five of nine films with much La or Zr, and only 0.4 to 0.6 of the four highest measured constants, those of Nb₂O₅, SrTa₂O₆, LaLuO₃ and a bismuth borate.", "electronic_dielectric_constant": 3.7, "static_dielectric_constant": 16.0, "mean_born_charges_e": {"O": -2.33, "Sr": 2.59, "Ta": 5.41, "Zr": 4.77}}, "run_times": ["r²SCAN+rVV10 relaxation, perturbation theory with a field and Allen–Feldman sums in our DFT code (100 atoms): 720 s on 16 vCPUs (AMD EPYC)."]}